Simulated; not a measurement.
{"formula": "CsSi3O6(OH)", "space_group": "P2_12_12_1", "property": "orbital make-up of the electronic states", "method": {"name": "r²SCAN, with Löwdin's projections of the states", "program": "our DFT code", "known_error": "In our tests on 61 crystals, our DFT code and VASP agreed within 0.05 eV on a centre and 1 point on a share nine times in ten, but another choice of orbitals often changes a share by 10 to 60% of itself, and typically moves a centre by 0.1 eV, or by 0.3 for an early metal's d and 0.7 for a metal's p."}, "notes": ["Our DFT code projects the states on free atoms' orbitals, made orthogonal by Löwdin's method, and our own script averages over energy, so counts and shares are approximate.", "A shell's centre is the mean energy of the middle 80% of its filled states, over all its element's atoms, and its marks are the means around their 10% and 90% points. Its count includes its share of the bonds, so a formally empty shell has one too.", "What a shell has below the lowest energy that is counted, as in the 2s bands of N, O and F, is left out, so its count can be short.", "Energies are from the valence-band top, and states are counted down to −12 eV, or −17 for Cs 5p. A shell may have gaps between its marks, so its centre is a mean and needn't be a level. Weight in a distant band can pull a mark far out, and the centre too.", "The shares of the highest filled and the lowest empty state are means over any states that are degenerate with them. Those within 0.3 eV can differ, since a flatter band nearby can outweigh that state.", "The empty d shell of Cs isn't projected on, so the other atoms' shares take in part of that weight.", "These states are calculated without spin–orbit coupling, which would split Cs 5p.", "The remaining notes are on the crystal's structure and ground state.", "The gap in r²SCAN is typically 20 to 30% too narrow, by our tests."], "caution": "Some of these results are doubtful; see the notes after them.", "structure": {"cell": {"a": 4.92, "b": 10.367, "c": 14.135}, "sites": [["Cs", "4a", 0.0335, 0.0838, 0.2477], ["H", "4a", 0.0287, 0.6978, 0.7886], ["Si", "4a", 0.0197, 0.9165, 0.5089], ["Si", "4a", 0.0248, 0.6482, 0.6079], ["Si", "4a", 0.1099, 0.2045, 0.556], ["O", "4a", 0.0235, 0.2629, 0.6565], ["O", "4a", 0.0554, 0.8038, 0.5869], ["O", "4a", 0.0828, 0.7497, 0.0311], ["O", "4a", 0.101, 0.6156, 0.7129], ["O", "4a", 0.1065, 0.0476, 0.562], ["O", "4a", 0.2088, 0.5739, 0.5274], ["O", "4a", 0.2092, 0.8901, 0.4173]], "relaxed_in": "r²SCAN", "starting_structure": "a measured one from the Crystallography Open Database"}, "values": {"filled_shells": {"Cs 5p": {"electrons_per_atom": 6.0, "centre_eV": -5.73, "lower_mark_eV": -6.0, "upper_mark_eV": -5.1}, "H 1s": {"electrons_per_atom": 0.4, "centre_eV": -6.01, "lower_mark_eV": -7.5, "upper_mark_eV": -4.3}, "Si 3p": {"electrons_per_atom": 0.9, "centre_eV": -4.92, "lower_mark_eV": -7.3, "upper_mark_eV": -1.7}, "O 2p": {"electrons_per_atom": 5.2, "centre_eV": -2.95, "lower_mark_eV": -6.9, "upper_mark_eV": -0.5}}, "shares_within_0.3_eV_of_the_valence_band_top_percent": {"O 2p": 94, "Si 3p": 3, "the rest": 3}, "shares_within_0.3_eV_of_the_conduction_band_bottom_percent": {"O 2p": 2, "Si 3p": 2, "H 1s": 1, "the rest": 96}, "shares_of_the_highest_filled_state_percent": {"O 2p": 95, "Si 3p": 2, "the rest": 3}, "shares_of_the_lowest_empty_state_percent": {"Si 3p": 1, "O 2p": 1, "H 1s": 1, "the rest": 98}}, "ground_state": {"method": "r²SCAN", "program": "our DFT code", "energy_above_hull_meV_per_atom": 0, "magnetic_order": "none"}, "notes_on_the_results": {"notes": ["The highest energy at which Cs 5p holds most of the states is −5.50 eV, with no empty range between that and the next filled states.", "The rest of the states lies in shells that aren't named, such as most elements' outer s, or in no orbital, as between the atoms. At the conduction-band bottom it is so large that the named shells are a poor description. Most metals' empty p shells aren't projected on, so their neighbours' counts and shares take in part of that weight."]}, "run_times": {"this_property": ["Our DFT code, r²SCAN single point with density of states (48 atoms, 45 k-points, 264-point k-mesh for the density of states): 3.0 min on 16 vCPUs (AMD EPYC)."]}}